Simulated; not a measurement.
{"formula": "MgPd2Te", "space_group": "P4/mmm", "property": "optical response and colour of a metal", "method": {"name": "r²SCAN", "program": "dft", "known_error": "In our tests on 21 metals, its reflectance near 633 nm missed the measured one by 4 percentage points in the median, but by 19 to 28 in copper, TiN and AuAl₂, and in an earlier test by 38 in VN."}, "notes": ["The spectrum is that of independent particles, without local fields or spin–orbit coupling. The free electrons' damping isn't calculated, but taken as 0.1 eV. The transitions between bands are smeared by 0.1 eV, and their lifetimes, which would smooth peaks and dips, are left out.", "A reflectance is a flat surface's at normal incidence, and the colour is that of its mirror reflection in daylight. They and ε are means over polarisations. The film is free-standing and has that mean ε, and the sunlight is AM1.5G. The sphere is far smaller than the wavelength, and a value for a range is a mean over photon energy.", "The lowest plasmon is taken as the first energy at which ε₁ rises through zero with an ε₂ under 2, or under 5 if that zero is sharp. The strongest peak of energy loss can lie far higher. Over 8 eV ε₁ often grazes zero, so the plasmon can be many eV wide, and another zero could have counted. Its energy hasn't been tested against measurement."], "values": {"unscreened_plasma_energy_of_free_electrons_eV": 6.12, "least_unscreened_plasma_energy_over_polarisations_eV": 5.59, "polarisation_of_plasmon_and_onset": "along c", "lowest_plasmon_eV": 14.85, "interband_onset_eV": null, "reflectance_percent": {"450 nm": 47, "550 nm": 47, "633 nm": 45, "650 nm": 45}, "permittivity_at_633_nm": {"ε1": -1.4, "ε2": 11}, "interband_ε2": {"0.5 eV": 30, "0.75 eV": 14, "1 eV": 10, "1.25 eV": 9.8, "1.5 eV": 11, "2 eV": 10, "3 eV": 13, "5 eV": 5.6}, "plasmonic_quality_−ε1/ε2_at_633_nm": 0.13, "colour_CIELAB": {"L*": 74, "a*": 0, "b*": 0, "C*": 1}, "sunlight_absorbed_by_an_opaque_piece_percent": 41, "daylight_through_a_10_nm_film_percent": 37, "width_of_hyperbolic_range_eV": 0.0, "absorption_of_a_small_sphere_in_water_um2_per_um3": {"400 to 700 nm": 18, "700 to 1350 nm": 9.6}, "mean_interband_ε2_from_800_to_2500_nm": 13}, "structure": {"cell": {"a": 4.278, "c": 3.852}, "sites": [["Mg", "1a", 0, 0, 0], ["Pd", "2e", 0, 0.5, 0.5], ["Te", "1c", 0.5, 0.5, 0]], "relaxed_in": "r²SCAN", "starting_structure": "a calculated one from the Alexandria database"}, "ground_state": {"method": "r²SCAN", "program": "dft", "energy_above_hull_meV_per_atom": 148, "magnetic_order": "none"}, "notes_on_the_results": {"notes": ["The free electrons' plasma energy is 6.12 eV (5.6 across c and 7.1 along c). The plasmon is given for light polarised along c, where the crystal conducts best. That polarisation's ε₁ first rises through zero at 2.62 eV, but with an ε₂ of 8.2 that is too damped to count as a plasmon. The lowest zero that is sharp, or has little loss, is the plasmon at 14.85 eV.", "Up to 8 eV, the mean ε₂ of the transitions between bands has local peaks of 15 at 2.7 eV and 6.3 at 7.0 eV. For light polarised along c, the ε₂ of the transitions between bands is already over 1 at 0.3 eV, the lowest energy that is looked at, so no onset is given. A clear window, in which it stays under 1 just above the plasmon, is looked for only where the plasmon lies under 5 eV.", "At 633 nm, by axis, ε is 4.1 + 8.4i across c and −12 + 17i along c. Depending on the polarisation, it reflects 33% across c and 68% along c, a contrast of 35 points.", "Between 0.5 and 5 eV, a small sphere of it in water absorbs with its most prominent peak at 1.68 eV, where its cross-section for each volume is 15 μm² per μm³ and ε is −0.56 + 8.9i for the polarisation that absorbs most. By 5 eV that cross-section has risen further, to 76. The sphere's plasmon needs ε₁ near −3.5 and a small ε₂.", "From 6.25 eV to 7.20 eV, ε₁ is negative for one polarisation and positive for another, and that is the widest of several such stretches. But to count as hyperbolic it has to be larger in size than ε₂ in both, and no such range is 0.05 eV wide. Within that stretch it comes nearest at 6.94 eV, where ε is 0.62 + 6.3i across c and −0.60 + 6.2i along c."]}, "run_times": {"this_property": ["r²SCAN single point with independent-particle optics (4 atoms, 784 k-points, 392-point k-mesh for the optics, 64 bands, k·p interpolation between the k-points): 44 s on 4 vCPUs (Intel Xeon)."]}}